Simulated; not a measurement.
{"formula": "BiCuOSe", "space_group": "P4/nmm", "property": "sound speeds, the Debye temperature, and rough estimates of the thermal conductivity", "method": {"name": "Christoffel's equation for sound, starting from the crystal as relaxed in vdW-DF2", "program": "VASP 6.6.1", "run_in": "vdW-DF2", "by_quantity": ["Debye temperature, longitudinal speed of sound, transverse speed of sound: vdW-DF2, from the elastic constants"], "in_general": "The elastic constants, from strained cells in the ground state's own method, give the speeds and the Debye temperature. Cahill's model gives the conductivity of a glass, and Slack's formula a rough one for the crystal, with no scattering calculated and the anharmonicity guessed from Poisson's ratio. In our test on 51 measured crystals, with r²SCAN's elastic constants, Slack's was typically off by a factor of 2.6, either way. The ground state's own program gives the stresses. Our own scripts fit the elastic constants to them, and apply the published formulas."}, "caution": "Some of these results are doubtful; see the notes after them.", "values": {"longitudinal_sound_speed_of_a_polycrystal_in_km/s": 3.22, "shear_sound_speed_of_a_polycrystal_in_km/s": 1.41, "Debye_mean_of_the_sound_speeds_in_km/s": 1.51, "highest_sound_speed_in_any_direction_in_km/s": 3.74, "lowest_sound_speed_in_any_direction_in_km/s": 0.88, "acoustic_impedance_of_a_polycrystal_in_MRayl": 24.9, "Debye_temperature_from_the_elastic_constants_in_K": 166, "least_lattice_thermal_conductivity_at_300_K_by_Cahill's_model_in_W/(m_K)": 0.44, "lattice_thermal_conductivity_at_300_K_by_Slack's_formula_in_W/(m_K)": null}, "structure": {"origin_choice": 2, "cell": {"a": 4.066, "c": 9.562}, "sites": [["Bi", "2c", 0.25, 0.25, 0.3661], ["Cu", "2a", 0.75, 0.25, 0], ["O", "2b", 0.75, 0.25, 0.5], ["Se", "2c", 0.25, 0.25, 0.8253]], "relaxed_in": "vdW-DF2", "starting_structure": "a calculated one from the Materials Project"}, "notes_on_the_results": {"notes": ["Sound, from the elastic constants by VASP's vdW-DF2: in a polycrystal 3.22 km/s lengthwise and 1.41 in shear, from a bulk modulus of 59.5 GPa, a shear modulus of 15.4 GPa and a density of 7.72 g/cm³. Its acoustic impedance is 24.9 MRayl.", "The three waves' speeds in km/s are 3.74, 1.89 and 0.88 along a; 3.21, 0.88 and 0.88 along c. Over all directions they range from 0.88 to 3.74.", "Debye temperature: 166 K, from a mean speed of 1.51 km/s, which is over the single crystal's directions and weights the slowest waves most.", "Cahill's model gives 0.44 W/(m K) at 300 K for the conductivity that its lattice would have as a glass, which is roughly the least that it could have.", "In vdW-DF2 it is a metal, whose electrons carry and scatter heat, so Slack's estimate is left out.", "A strain moves atoms by up to 0.11 Å, so a constant may depend on the strain's size."]}, "run_times": {"this_calculation": ["The learned potential PET-OMat, finite-difference Hessian to precondition DFT's relaxation, 5 runs (8 atoms): 9 to 10 s each on 4 vCPUs, summing to 48 s.", "VASP, vdW-DF2 relaxation in a fixed cell for the elastic constants, 5 runs (8 atoms, 2,023 k-points): from 4.4 min (2 steps) to 92 min (10 steps) on 16 vCPUs (AMD EPYC), summing to 2.9 h.", "VASP, vdW-DF2 single point for the elastic constants (8 atoms, 2,023 k-points): 4.0 min on 16 vCPUs (AMD EPYC).", "Together these used 47 vCPU-hours."]}}